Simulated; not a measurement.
{"formula": "MgTiIr2", "space_group": "Fm-3m", "property": "dielectric response", "method": {"name": "r²SCAN perturbation theory, at 0 K", "program": "dft", "known_error": "In our tests against measurements, in r²SCAN, electronic permittivities were typically 5% off (81 crystals)."}, "notes": ["The remaining notes are on the crystal's structure and ground state.", "In an intermetallic compound, boride, carbide or silicide of a transition metal, the gap in r²SCAN can be too wide as well as too narrow.", "With spin–orbit coupling a gap in r²SCAN is usually too narrow, so it needn't be nearer the real one than the gap without."], "caution": "Some of these results are doubtful; see the notes after them.", "structure": {"cell": {"a": 6.153}, "sites": [["Mg", "4a", 0, 0, 0], ["Ti", "4b", 0.5, 0.5, 0.5], ["Ir", "8c", 0.25, 0.25, 0.25]], "relaxed_in": "r²SCAN", "starting_structure": "a calculated one from the Open Quantum Materials Database"}, "values": {"static_permittivity": null, "electronic_permittivity": null, "ionic_permittivity": null, "refractive_index": null, "principal_refractive_indices": null, "birefringence": null, "reflectance_below_the_gap": null, "electronic_polarisability_Å3_per_formula_unit": null, "static_permittivity_tensor": null, "electronic_permittivity_tensor": null, "born_charges_e": null, "infrared_active_frequencies_cm-1": null, "permittivity_that_each_adds": null, "other_optical_frequencies_cm-1": null, "highest_polar_longitudinal_frequency_cm-1": null}, "ground_state": {"method": "r²SCAN", "program": "dft", "energy_above_hull_meV_per_atom": 0, "magnetic_order": "none"}, "notes_on_the_results": {"notes": ["The k-mesh may be coarse for the vibrations. It wasn't refined further, since a small error in their forces would change the static permittivity by under 4%.", "The numbers that follow are only as calculated, and are too unsure to count as results. In r²SCAN the least direct gap is only 0.18 eV, under our limit of 0.3 eV, below which the response to a field may not be converged.", "Electronic permittivity ε∞, with the ions held: 71.38. Well below the gap and above the vibrations, the mean gives a refractive index of 8.449. The least direct gap is only 0.18 eV in r²SCAN, whose gaps are usually too narrow, so the electronic permittivity and the figures that grow with it may be too large. In our tests r²SCAN's ε∞ was 7% above measurement in GaAs, but 29% in Cu₂O, whose band edge has d states.", "Born charges in e, as means over directions: Mg +1.88, Ti +5.68, Ir −3.78.", "Static permittivity, with the ions free and the cell held: 85.4. Of the 14.0 that the ions add to the mean permittivity, 13.7 comes from the vibration at 239 cm⁻¹ (kinetic energy 83% Ti and 14% Ir). The polar vibrations' mean frequency, weighted by what each adds and taken over inverse squares, is 240 cm⁻¹.", "Optical vibrations at Γ, without the longitudinal shift, in cm⁻¹: 171 (×3), 239* (×3), 352* (×3). Those marked * are infrared-active. The lowest optical vibration's kinetic energy is 100% Ir, and the highest one's 91% Mg. With the field that a long polar wave brings, the highest frequency in any direction is 353 cm⁻¹.", "Spin–orbit coupling closes the gap in r²SCAN, so these values, which leave it out, may be far off."]}, "run_times": {"this_property": ["r²SCAN DFPT Γ-point phonons, permittivity and Born charges with their ground state (4 atoms, 9×9×9 k-mesh, 22×22×22 k-mesh for the density and further k-points of its own for the field's response): 1.9 min on 4 vCPUs (AMD EPYC)."]}}